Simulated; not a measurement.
{"material": "amorphous Fe₇₅Co₁₅B₁₀", "nominal_atomic_percent": {"B": 10.0, "Co": 15.0, "Fe": 75.0}, "how_its_cells_were_made": "The learned potential PET-OMat-S 1.0 cooled 4 melts of about 100 atoms (starting temperature 2600 to 2800 K) at 73 to 77 K/ps, with its pressure corrected to DFT's, to 45% of their starting temperature, and then to 300 K in a few ps. VASP, in r²SCAN at one k-point, with collinear spin from a ferromagnetic start, then relaxed each glass's atoms and volume at 0 K. So fast a quench leaves more disorder than a real glass has, and the composition may really crystallise or unmix.", "cell": "Number 1 of 4. One cell's values scatter about the glass's.", "atoms_in_the_cell": {"B": 10, "Co": 14, "Fe": 73}, "structure": {"method": "A learned potential's quench, relaxed in r²SCAN by VASP.", "cubic_cell_side_angstrom": 10.28, "positions_angstrom": {"B": [[7.56, 7.9, 7.95], [2.99, 8.74, 3.55], [6.68, 7.92, 5.02], [5.44, 4.75, 10.12], [1.23, 2.82, 6.15], [0.47, 1.41, 2.29], [4.63, 9.13, 0.4], [9.46, 8.63, 0.73], [6.66, 2.6, 6.9], [3.7, 4.96, 4.75]], "Co": [[9.17, 6.54, 8.27], [7.54, 5.05, 9.86], [9.13, 5.1, 4.72], [7.31, 1.63, 5.04], [4.31, 9.9, 6.97], [5.0, 7.89, 3.89], [4.7, 5.8, 2.97], [8.76, 1.48, 2.83], [2.96, 4.03, 3.12], [2.5, 3.75, 7.59], [3.0, 0.17, 4.87], [0.63, 0.73, 6.18], [8.47, 7.54, 2.16], [4.56, 2.18, 7.85]], "Fe": [[5.12, 1.81, 5.6], [6.08, 8.93, 9.15], [3.7, 5.07, 1.02], [4.68, 9.81, 2.56], [5.58, 7.96, 6.93], [2.45, 9.49, 0.17], [4.94, 4.18, 6.73], [0.08, 6.54, 3.32], [4.06, 3.13, 9.85], [1.4, 4.56, 4.79], [2.2, 2.59, 1.55], [0.43, 0.35, 8.55], [6.36, 3.3, 8.92], [0.01, 2.68, 0.58], [2.88, 5.85, 6.42], [7.91, 6.62, 6.27], [7.1, 4.25, 5.67], [0.12, 0.21, 0.6], [3.9, 1.79, 3.34], [2.52, 6.62, 3.75], [8.53, 1.79, 9.38], [0.54, 8.39, 9.39], [8.91, 5.09, 1.84], [7.78, 9.96, 1.07], [5.37, 3.8, 4.07], [7.3, 9.5, 3.51], [5.14, 6.89, 10.21], [9.17, 0.18, 4.88], [7.85, 7.42, 10.09], [6.49, 5.45, 1.6], [1.8, 4.28, 9.74], [2.57, 1.3, 7.1], [2.31, 6.72, 0.05], [2.1, 0.07, 2.45], [5.3, 6.14, 5.45], [5.47, 9.88, 4.96], [1.07, 8.96, 4.58], [8.32, 3.98, 7.62], [3.62, 7.77, 1.73], [7.69, 3.61, 3.37], [3.32, 8.07, 5.61], [1.37, 1.81, 4.16], [1.92, 9.11, 7.22], [9.73, 4.53, 9.52], [7.2, 6.27, 3.75], [7.78, 2.94, 1.06], [9.53, 2.85, 5.39], [6.2, 1.18, 10.28], [8.9, 8.0, 4.61], [0.6, 6.86, 5.79], [10.24, 3.43, 3.01], [6.19, 8.05, 1.71], [4.01, 1.09, 1.01], [7.46, 9.35, 6.31], [0.24, 4.76, 6.93], [8.68, 1.13, 7.1], [0.26, 2.64, 8.04], [1.26, 5.11, 1.74], [9.72, 8.75, 6.95], [6.44, 0.73, 7.82], [8.47, 9.59, 9.0], [10.1, 6.56, 0.41], [9.78, 9.58, 2.73], [3.19, 3.04, 5.42], [2.15, 1.74, 9.49], [4.1, 0.23, 9.11], [3.88, 5.43, 8.72], [1.37, 6.52, 8.17], [6.36, 5.99, 8.1], [5.21, 3.29, 1.68], [1.16, 8.11, 1.81], [6.31, 1.4, 2.79], [3.59, 8.0, 8.66]]}}, "density": {"method": "The volume that VASP's r²SCAN gave after the learned potential's quench.", "known_error": "Against 31 measured amorphous metals it was 3% high on average, and its root-mean-square error in a change was 9%.", "g_per_cm3": 7.66}}